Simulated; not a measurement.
{"formula": "Ca2SnBi", "space_group": "P4/mmm", "property": "plasma frequency and Fermi velocity", "method": {"name": "r²SCAN+rVV10", "program": "The DFT code and BoltzTraP2 26.3.1", "known_error": "In our tests on 28 metals, its plasma frequencies missed the measured ones by 13% in the median and were mostly too high, most of all in the magnets Fe and FeSn, at 1.7 and 2.6 times the measured."}, "notes": ["BoltzTraP2 interpolated the bands from 180 irreducible k-points. The sums over the Fermi surface are at 300 K, without spin–orbit coupling. The plasma frequency is Drude's, unscreened. All electrons are taken to have one mean free path λ, which isn't calculated. Correlations that make electrons heavier are left out."], "structure": {"cell": {"a": 5.113, "c": 4.421}, "sites": [["Ca", "2e", 0, 0.5, 0.5], ["Sn", "1a", 0, 0, 0], ["Bi", "1c", 0.5, 0.5, 0]], "relaxed_in": "r²SCAN+rVV10", "starting_structure": "a calculated one from the Alexandria database"}, "values": {"plasma_frequency_eV": 6.41, "rms_fermi_velocity_1e5_m_per_s": 11.1, "resistivity_times_mean_free_path_1e-16_ohm_m2": 13.9, "lowest_plasma_frequency_eV": 3.01, "highest_plasma_frequency_eV": 7.56, "resistivity_times_mean_free_path_along_best_axis_1e-16_ohm_m2": 10.2, "resistivity_times_mean_free_path_along_worst_axis_1e-16_ohm_m2": 49.7}, "ground_state": {"method": "r²SCAN+rVV10", "program": "dft", "energy_above_hull_meV_per_atom": 100, "magnetic_order": "none"}, "notes_on_the_results": {"notes": ["The plasma frequency is 7.56 eV in the ab plane and 3.01 along c, with a root mean square of 6.41. On their own k-mesh, these sums have 0.37 states per eV and atom at the Fermi level.", "The resistivity times λ is 10.2 × 10⁻¹⁶ Ω m² in the ab plane and 49.7 along c, with a harmonic mean of 13.9."]}, "run_times": {"this_property": ["r²SCAN+rVV10 single point with band energies, 2 runs (4 atoms, 384 k-points): 9 s (bands at 180 k-points) and 20 s (bands at 80 k-points) on 4 vCPUs.", "r²SCAN+rVV10 single point with band energies (4 atoms, 384 k-points, bands at 320 k-points): 7 s on 16 vCPUs (AMD EPYC).", "BoltzTraP2, band interpolation and Boltzmann transport, 2 runs (4 atoms, 3 bands): 10 s (80 irreducible k-points) and 10 s (180 irreducible k-points) on 4 vCPUs (AMD EPYC).", "Together these used 5.1 vCPU-minutes."]}}